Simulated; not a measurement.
{"formula": "C14H14Cl2N4Zn", "space_group": "P2_1", "property": "refractive index and optical absorption", "method": {"name": "r²SCAN+rVV10 by independent particles, moved to HSE06's gap, without excitons, local fields, phonons or spin–orbit coupling", "program": "dft", "known_error": "In our tests on 54 crystals with direct gaps over 1.2 eV, it missed the refractive index measured below the gap by 3% on average, while Abbe numbers were about a quarter too high, and absorption near the edge was often only half the measured."}, "notes": ["Local fields would lower the index and the absorption most for light polarised perpendicular to its chains.", "The onsets rest on HSE06's gap, which is too narrow in such halides, and leave out excitons, which lower a real edge and so take back part of that error. In our tests on five, that gap lay from 1.5 eV under the measured edge of absorption to 0.3 above it.", "Coordinates of k are in the reciprocal axes of the conventional cell.", "The remaining notes are on the crystal's structure and ground state.", "The gap in r²SCAN+rVV10 is typically 20 to 30% too narrow, by our tests."], "structure": {"cell": {"a": 7.494, "b": 10.89, "c": 8.915, "beta": 96.53}, "sites": [["Zn", "2a", 0.1918, -0.0004, 0.2996], ["C", "2a", 0.0547, 0.279, 0.7532], ["C", "2a", 0.1445, 0.4775, 0.231], ["C", "2a", 0.1459, 0.5524, 0.9638], ["C", "2a", 0.1966, 0.489, 0.3849], ["C", "2a", 0.1981, 0.2351, 0.8521], ["C", "2a", 0.2101, 0.5586, 0.1296], ["C", "2a", 0.2469, 0.3323, 0.9476], ["C", "2a", 0.2565, 0.9563, 0.6284], ["C", "2a", 0.3122, 0.5824, 0.439], ["C", "2a", 0.3273, 0.6519, 0.1844], ["C", "2a", 0.3567, 0.8917, 0.7437], ["C", "2a", 0.3773, 0.6649, 0.3389], ["C", "2a", 0.4642, 0.814, 0.6701], ["C", "2a", 0.4993, 0.7681, 0.3993], ["N", "2a", 0.0173, 0.3952, 0.7871], ["N", "2a", 0.1361, 0.4266, 0.9069], ["N", "2a", 0.2977, 0.9198, 0.4933], ["N", "2a", 0.4265, 0.8333, 0.521], ["H", "2a", 0.0234, 0.7336, 0.3399], ["H", "2a", 0.0103, 0.5907, 0.9422], ["H", "2a", 0.0536, 0.404, 0.1908], ["H", "2a", 0.1459, 0.4246, 0.4624], ["H", "2a", 0.1576, 0.0275, 0.6334], ["H", "2a", 0.2329, 0.6058, 0.898], ["H", "2a", 0.2588, 0.1453, 0.8568], ["H", "2a", 0.3498, 0.5916, 0.5597], ["H", "2a", 0.353, 0.9025, 0.8636], ["H", "2a", 0.3508, 0.3415, 0.0406], ["H", "2a", 0.3772, 0.7167, 0.1064], ["H", "2a", 0.3694, 0.2335, 0.5529], ["H", "2a", 0.4352, 0.2473, 0.2887], ["H", "2a", 0.4805, 0.3343, 0.689], ["Cl", "2a", 0.0778, 0.1775, 0.3696], ["Cl", "2a", 0.3943, 0.0206, 0.1349]], "relaxed_in": "r²SCAN+rVV10", "starting_structure": "a measured one from the Crystallography Open Database"}, "values": {"refractive_index_at_long_wavelengths": 1.75, "electronic_permittivity": 3.07, "refractive_index_at_589_nm": 1.79, "refractive_index_at_589_nm_by_polarisation": {"at 16° from a": 1.71, "along b": 1.79, "at 22° from c": 1.86}, "birefringence_at_long_wavelengths": 0.141, "birefringence_at_589_nm": 0.156, "abbe_number": 30, "onset_of_direct_absorption_at_1_per_μm_eV": 5.29, "onset_above_band_gap_eV": 0.01, "onset_of_direct_absorption_at_10_per_μm_eV": 5.39, "direct_absorption_at_589_nm_per_μm": 0, "efficiency_of_an_ideal_solar_cell_0.5_μm_thick_by_direct_absorption_percent": 0.0}, "ground_state": {"method": "r²SCAN+rVV10", "program": "dft", "energy_above_hull_meV_per_atom": 222, "magnetic_order": "none"}, "notes_on_the_results": {"notes": ["Every transition is moved up by 0.83 eV, which makes the least direct gap 5.29 eV, as in HSE06. That is also its band gap, to within 0.02 eV.", "The transition across r²SCAN+rVV10's least direct gap, at a point near k = (0.43, 0, −0.42), is weak: its Kane energy 2|p|²/m is 0.52 eV, as a mean over polarisations. The first transition at that point whose mean Kane energy is 1 eV or more lies 0.24 eV higher. But absorption is strong just above that gap, so the transition across the least direct gap doesn't describe the edge.", "The polarisations' onsets lie close together: their spread, from where one reaches 1 per μm to where all do, is 0.08 eV.", "Up to 12 eV, the mean ε₂, smoothed, has peaks of 4.2 at 6.4 eV and 2.1 at 8.0 eV."]}, "run_times": {"this_property": ["HSE06 single point with band energies (70 atoms, 8 k-points, bands at 6 k-points): 84 s on 32 vCPUs (AMD EPYC).", "r²SCAN+rVV10 single point with independent-particle optics, 2 runs (70 atoms, 24 k-points): 41 s (1 k-point for the optics, 107 empty bands) and 11 min (172 empty bands) on 16 vCPUs (AMD EPYC).", "Together these used 3.8 vCPU-hours."]}}